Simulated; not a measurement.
{"formula": "Cs2Ag2SrI6", "space_group": "C2/m", "property": "orbital make-up of the electronic states", "method": {"name": "r²SCAN+rVV10, with Löwdin's projections of the states", "program": "our DFT code", "known_error": "In our tests on 61 crystals, our DFT code and VASP agreed within 0.05 eV on a centre and 1 point on a share nine times in ten, but another choice of orbitals often changes a share by 10 to 60% of itself, and typically moves a centre by 0.1 eV, or by 0.3 for an early metal's d and 0.7 for a metal's p."}, "notes": ["Our DFT code projects the states on free atoms' orbitals, made orthogonal by Löwdin's method, and our own script averages over energy, so counts and shares are approximate.", "A shell's centre is the mean energy of the middle 80% of its filled states, over all its element's atoms, and its marks are the means around their 10% and 90% points. Its count includes its share of the bonds, so a formally empty shell has one too.", "Energies are from the valence-band top, and states are counted down to −12 eV, or −17 for Cs 5p and I 5p. A shell may have gaps between its marks, so its centre is a mean and needn't be a level. Weight in a distant band can pull a mark far out, and the centre too.", "The shares of the highest filled and the lowest empty state are means over any states that are degenerate with them. Those within 0.3 eV can differ, since a flatter band nearby can outweigh that state.", "The empty d shell of Sr is projected on for the shares, and not for the counts.", "The empty d shell of Cs isn't projected on, so the other atoms' shares take in part of that weight.", "The d shell of Sr is wide enough to take in part of the neighbours' states, so its weight in the filled states can be too high.", "These states are calculated without spin–orbit coupling, which would split Cs 5p and I 5p.", "The remaining notes are on the crystal's structure and ground state.", "r²SCAN+rVV10 puts Cu's and Ag's filled d levels too high, so such a compound's gap is typically 1 to 2 eV too narrow, and can close."], "caution": "Some of these results are doubtful; see the notes after them.", "structure": {"cell": {"a": 15.645, "b": 8.617, "c": 8.597, "beta": 120.99}, "sites": [["Cs", "4i", 0.246, 0, 0.7184], ["Ag", "4i", 0.4391, 0, 0.3051], ["Sr", "2a", 0, 0, 0], ["I", "4i", 0.2377, 0, 0.1563], ["I", "8j", 0.0546, 0.2509, 0.3176]], "relaxed_in": "r²SCAN+rVV10", "starting_structure": "a calculated one from the Alexandria database"}, "values": {"filled_shells": {"Cs 5p": {"electrons_per_atom": 6.0, "centre_eV": -7.71, "lower_mark_eV": -7.8, "upper_mark_eV": -7.7}, "Ag 4d": {"electrons_per_atom": 9.9, "centre_eV": -2.94, "lower_mark_eV": -3.6, "upper_mark_eV": -1.1}, "I 5p": {"electrons_per_atom": 5.6, "centre_eV": -1.47, "lower_mark_eV": -3.3, "upper_mark_eV": -0.5}}, "shares_within_0.3_eV_of_the_valence_band_top_percent": {"I 5p": 78, "Ag 4d": 19, "Sr 4d": 1, "the rest": 2}, "shares_within_0.3_eV_of_the_conduction_band_bottom_percent": {"I 5p": 15, "Sr 4d": 6, "Ag 4d": 2, "the rest": 77}, "shares_of_the_highest_filled_state_percent": {"I 5p": 79, "Ag 4d": 20, "the rest": 1}, "shares_of_the_lowest_empty_state_percent": {"I 5p": 11, "Sr 4d": 3, "Ag 4d": 2, "the rest": 83}}, "ground_state": {"method": "r²SCAN+rVV10", "program": "our DFT code", "energy_above_hull_meV_per_atom": 64, "magnetic_order": "none"}, "notes_on_the_results": {"notes": ["The highest energy at which Cs 5p holds most of the states is −7.63 eV, and the next band begins 3.65 eV above that.", "The rest of the states lies in shells that aren't named, such as most elements' outer s, or in no orbital, as between the atoms. At the conduction-band bottom it is so large that the named shells are a poor description. Most metals' empty p shells aren't projected on, so their neighbours' counts and shares take in part of that weight.", "The remaining notes are on the crystal's structure and ground state.", "The crystal's relaxation moved far from the starting structure."]}, "run_times": {"this_property": ["Our DFT code, r²SCAN+rVV10 single point with density of states, 2 runs (11 atoms, 4×4×4 k-mesh, 648-point k-mesh for the density of states): 34 to 59 s each on 16 vCPUs.", "Of these, the runs added for the analysis of the shells (methods run: r²SCAN+rVV10) used 16 vCPU-minutes.", "Of these, the runs added for the analysis of the band edges (methods run: r²SCAN+rVV10) used 9.1 vCPU-minutes.", "A calculation may also rest on runs that weren't added for it."]}}